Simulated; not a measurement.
{"formula": "KOsOBr4", "space_group": "C2/m", "property": "band gap", "method": {"name": "HSE06, without phonons or spin–orbit coupling", "program": "dft", "known_error": "In our one test on a magnet of a 4d or 5d metal HSE06's gap was about 2 eV wider than the measured one, and in 44 magnetic insulators of 3d metals it missed by 0.7 eV on average."}, "notes": ["Whether the gap is direct is judged in the zone of the magnetic cell, which is twice as large as the crystal's primitive cell and folds its bands.", "HSE06 with spin–orbit coupling isn't set up here for magnets.", "Spin–orbit coupling, which is left out, may change this gap.", "The remaining notes are on the crystal's structure and ground state.", "r²SCAN+rVV10 can choose the wrong magnetic order, or give one to a crystal that really has none."], "caution": "Some of these results are doubtful; see the notes after them.", "values": {"band_gap_eV": 0.34, "gap_type": "indirect", "least_direct_gap_eV": 0.38, "band_gap_with_spin_orbit_eV": null}, "structure": {"cell": {"a": 13.017, "b": 3.758, "c": 7.519, "beta": 107.51}, "sites": [["K", "2a", 0, 0, 0], ["Os", "2d", 0, 0.5, 0.5], ["O", "2c", 0, 0, 0.5], ["Br", "4i", 0.3538, 0, 0.1932], ["Br", "4i", 0.3592, 0, 0.6624]], "relaxed_in": "r²SCAN+rVV10", "starting_structure": "a calculated one, made by putting other elements into a structure from the Materials Project or the Crystallography Open Database and relaxing it with the learned potential PET-OMat"}, "ground_state": {"method": "r²SCAN+rVV10", "program": "dft", "energy_above_hull_meV_per_atom": 4, "band_gap_eV": 0.13, "magnetic_order": "antiferromagnetic"}, "notes_on_the_results": {"notes": ["HSE06's state is the lower of two that were found with the d or f orbitals filled differently, by 12 meV per atom.", "The remaining notes are on the crystal's structure and ground state.", "The ground state leaves out spin–orbit coupling, which is strong on Os, and can change or remove the moments, and with them the order and any gap.", "A further run with spin–orbit coupling ended with markedly other moments than the ground state's, which may or may not be the coupling's doing."]}, "run_times": {"this_property": ["HSE06 single point with band energies, 3 runs (14 atoms, 3×3×3 k-mesh, spin-polarised): from 50 s (bands at 8 k-points) to 2.2 min (bands at 7 k-points) on 16 vCPUs, summing to 4.0 min.", "PBEsol+U single point, 2 runs (14 atoms, 8 k-points, spin-polarised): 5 to 7 s each on 4 vCPUs (AMD EPYC).", "PBEsol+U search for the lowest filling of the orbitals (14 atoms, 8 k-points, spin-polarised, light settings): 2.3 min on 4 vCPUs (AMD EPYC).", "Together these used 75 vCPU-minutes."]}}